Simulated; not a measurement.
{"formula": "FeCo2Al4", "space_group": "I4/mmm", "property": "orbital make-up of the electronic states", "method": {"name": "r²SCAN, with Löwdin's projections of the states", "program": "our DFT code", "known_error": "In our tests on 61 crystals, our DFT code and VASP agreed within 0.05 eV on a centre and 1 point on a share nine times in ten, but another choice of orbitals often changes a share by 10 to 60% of itself, and typically moves a centre by 0.1 eV, or by 0.3 for an early metal's d and 0.7 for a metal's p."}, "notes": ["Our DFT code projects the states on free atoms' orbitals, made orthogonal by Löwdin's method, and our own script averages over energy, so counts and shares are approximate.", "A shell's centre is the mean energy of the middle 80% of its filled states, over all its element's atoms, and its marks are the means around their 10% and 90% points. Its count includes its share of the bonds, so a formally empty shell has one too.", "Energies are from the Fermi level, and states are counted down to −12 eV, or −17 for Al 3p. A shell may have gaps between its marks, so its centre is a mean and needn't be a level. Weight in a distant band can pull a mark far out, and the centre too.", "Densities of states are of both spins, and are converged to about 5%, except beside narrow peaks and in dips. Those at the Fermi level are averaged over about 0.1 eV, so beside a steep edge they take in its tail.", "The rest of the states lies in shells that aren't named, such as most elements' outer s, or in no orbital, as between the atoms. Most metals' empty p shells aren't projected on, so their neighbours' counts and shares take in part of that weight.", "The remaining notes are on the crystal's structure and ground state.", "r²SCAN puts the magnetic metals Cr, Fe and Co too low in energy beside many of their compounds, so one that has been made can seem unstable, most of all where that element is among its competing phases.", "r²SCAN can give a metal moments that are too large, or that the real one lacks, and can choose the wrong order."], "structure": {"cell": {"a": 5.644, "c": 5.737}, "sites": [["Fe", "2a", 0, 0, 0], ["Co", "4c", 0, 0.5, 0], ["Al", "8f", 0.25, 0.25, 0.25]], "relaxed_in": "r²SCAN", "starting_structure": "a calculated one from the Alexandria database"}, "values": {"filled_shells": {"Fe 3d": {"electrons_per_atom": 7.1, "centre_eV": -1.85, "lower_mark_eV": -3.9, "upper_mark_eV": -0.7}, "Co 3d": {"electrons_per_atom": 8.1, "centre_eV": -1.84, "lower_mark_eV": -3.7, "upper_mark_eV": -0.7}, "Al 3p": {"electrons_per_atom": 2.2, "centre_eV": -3.87, "lower_mark_eV": -7.8, "upper_mark_eV": -1.1}}, "states_at_the_fermi_level_per_eV_per_atom": 0.22, "mean_states_per_eV_per_atom_in_ranges_from_the_fermi_level": {"−1.5 to 0 eV": 1.15, "−0.3 to 0 eV": 0.21, "0 to 0.3 eV": 0.24, "0 to 1.5 eV": 0.43}, "shares_at_the_fermi_level_percent": {"Co 3d": 46, "Al 3p": 27, "Fe 3d": 16, "the rest": 11}, "states_at_the_fermi_level_per_eV_per_atom_of_its_element": {"Fe 3d": 0.24, "Co 3d": 0.35, "Al 3p": 0.1}}, "ground_state": {"method": "r²SCAN", "program": "our DFT code", "energy_above_hull_meV_per_atom": 90, "magnetic_order": "ferrimagnetic"}, "notes_on_the_results": {"notes": ["Within 1.5 eV of the Fermi level the density of states, per eV and atom and averaged over about 0.1 eV, is highest (1.95) at −1.10 eV. It stays above half of that from −2.18 to −0.53 eV, which reaches beyond those 1.5 eV. Within 1.5 eV of the Fermi level it is lowest (0.20) at −0.10 eV."]}, "run_times": {"this_property": ["Our DFT code, r²SCAN single point with density of states (7 atoms, 9×9×9 k-mesh, 17×17×17 k-mesh for the density of states, spin-polarised): 24 s on 16 vCPUs (AMD EPYC)."]}}